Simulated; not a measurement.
{"formula": "Ir2Zn3", "space_group": "C2/m", "property": "optical response and colour of a metal", "method": {"name": "r²SCAN", "program": "dft", "known_error": "In our tests on 21 metals, its reflectance near 633 nm missed the measured one by 4 percentage points in the median, but by 19 to 28 in copper, TiN and AuAl₂, and in an earlier test by 38 in VN."}, "notes": ["The spectrum is that of independent particles, without local fields or spin–orbit coupling. The free electrons' damping isn't calculated, but taken as 0.1 eV. The transitions between bands are smeared by 0.1 eV, and their lifetimes, which would smooth peaks and dips, are left out.", "A reflectance is a flat surface's at normal incidence, and the colour is that of its mirror reflection in daylight. They and ε are means over polarisations. The film is free-standing and has that mean ε, and the sunlight is AM1.5G. The sphere is far smaller than the wavelength, and a value for a range is a mean over photon energy.", "The lowest plasmon is taken as the first energy at which ε₁ rises through zero with an ε₂ under 2, or under 5 if that zero is sharp. The strongest peak of energy loss can lie far higher. Over 8 eV ε₁ often grazes zero, so the plasmon can be many eV wide, and another zero could have counted. Its energy hasn't been tested against measurement."], "values": {"unscreened_plasma_energy_of_free_electrons_eV": 4.43, "least_unscreened_plasma_energy_over_polarisations_eV": 3.84, "polarisation_of_plasmon_and_onset": "in the direction in which the crystal conducts best", "lowest_plasmon_eV": 16.52, "interband_onset_eV": null, "reflectance_percent": {"450 nm": 56, "550 nm": 57, "633 nm": 58, "650 nm": 58}, "permittivity_at_633_nm": {"ε1": -1.6, "ε2": 24}, "interband_ε2": {"0.5 eV": 37, "0.75 eV": 41, "1 eV": 40, "1.25 eV": 35, "1.5 eV": 32, "2 eV": 24, "3 eV": 14, "5 eV": 9.1}, "plasmonic_quality_−ε1/ε2_at_633_nm": 0.06, "colour_CIELAB": {"L*": 80, "a*": 0, "b*": 1, "C*": 1}, "sunlight_absorbed_by_an_opaque_piece_percent": 40, "daylight_through_a_10_nm_film_percent": 19, "width_of_hyperbolic_range_eV": 0.0, "absorption_of_a_small_sphere_in_water_um2_per_um3": {"400 to 700 nm": 14, "700 to 1350 nm": 4.3}, "mean_interband_ε2_from_800_to_2500_nm": 37}, "structure": {"cell": {"a": 8.61, "b": 2.796, "c": 6.68, "beta": 120.21}, "sites": [["Ir", "4i", 0.2071, 0, 0.8078], ["Zn", "2a", 0, 0, 0], ["Zn", "4i", 0.3975, 0, 0.5843]], "relaxed_in": "r²SCAN", "starting_structure": "a calculated one from the Alexandria database"}, "ground_state": {"method": "r²SCAN", "program": "dft", "energy_above_hull_meV_per_atom": 92, "magnetic_order": "none"}, "notes_on_the_results": {"notes": ["The free electrons' plasma energy is 4.43 eV (4.9 at 5° from a, 4.5 along b and 3.8 nearly perpendicular to the ab plane). The plasmon is given for light polarised in the direction in which the crystal conducts best. That polarisation's ε₁ first rises through zero at 0.81 eV, but with an ε₂ of 44 that is too damped to count as a plasmon. The lowest zero that is sharp, or has little loss, is the plasmon at 16.52 eV.", "Up to 8 eV, the mean ε₂ of the transitions between bands has a local peak of 41 at 0.9 eV. For light polarised in the direction in which the crystal conducts best, the ε₂ of the transitions between bands is already over 1 at 0.3 eV, the lowest energy that is looked at, so no onset is given. A clear window, in which it stays under 1 just above the plasmon, is looked for only where the plasmon lies under 5 eV.", "At 633 nm, by axis, ε is −11 + 28i at 59° from c, 0.16 + 15i along b and 5.9 + 30i at 29° from a. Depending on the polarisation, the reflectance runs from 49 to 66%, a contrast of 17 points.", "The absorption of a small sphere of it in water has no strong, clear peak between 0.5 and 5 eV, but rises to 49 μm² per μm³ by 5 eV. The sphere's plasmon needs ε₁ near −3.5 and a small ε₂.", "From 0.53 eV to 3.22 eV, ε₁ is negative for one polarisation and positive for another, and that is the widest of several such stretches. But to count as hyperbolic it has to be larger in size than ε₂ in both, and no such range is 0.05 eV wide. Within that stretch it comes nearest at 0.68 eV, where ε is −16 + 38i along b and 22 + 57i at 44° from c."]}, "run_times": {"this_property": ["r²SCAN single point with independent-particle optics (5 atoms, 882 k-points, 70 bands, k·p interpolation between the k-points): 77 s on 4 vCPUs (AMD EPYC)."]}}